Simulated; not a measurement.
{"formula": "ZnAl2Te4", "space_group": "P-42m", "property": "electronic permittivity and Born charges", "method": {"name": "HSE06 perturbation theory, with the ions held, on the structure from r²SCAN+rVV10", "program": "dft", "known_error": "In our tests of HSE06 on 19 crystals without moments, the electronic permittivity was typically 2% from the measured one, and at worst 35% too low."}, "notes": ["The indices and the reflectance, at normal incidence, hold well below the gap and above the vibrations, and the polarisability is by Clausius and Mossotti's relation. A single permittivity is a mean over directions, and the single index and the reflectance follow from the mean electronic permittivity. The principal indices are listed lowest first, and the birefringence is their spread.", "Tensors have x along a and y in the plane of a and b, and a Born tensor is that of the atom at its site's listed position, with a row for each direction of the field.", "The structure's stability wasn't tested in HSE06.", "The values leave out spin–orbit coupling.", "The remaining notes are on the crystal's structure and ground state.", "The gap in r²SCAN+rVV10 is typically 20 to 30% too narrow, by our tests.", "With spin–orbit coupling a gap in r²SCAN+rVV10 is usually too narrow, so it needn't be nearer the real one than the gap without."], "caution": "The crystal's structure or ground state is in some doubt; see the notes after the results.", "values": {"electronic_permittivity": 7.24, "refractive_index": 2.69, "principal_refractive_indices": [2.688, 2.688, 2.694], "birefringence": 0.006, "reflectance_below_the_gap": 0.21, "electronic_polarisability_Å3_per_formula_unit": 34.1, "electronic_permittivity_tensor": [[7.23, 0, 0], [0, 7.23, 0], [0, 0, 7.26]], "born_charges_e": [{"site": "Zn", "mean": 2.05, "tensor": [[1.86, 0, 0], [0, 1.86, 0], [0, 0, 2.42]]}, {"site": "Al", "mean": 2.4, "tensor": [[2.77, 0, 0], [0, 2.33, 0], [0, 0, 2.11]]}, {"site": "Te", "mean": -1.71, "tensor": [[-1.74, 0.53, -0.42], [0.53, -1.74, -0.42], [-0.35, -0.35, -1.66]]}]}, "structure": {"cell": {"a": 5.91, "c": 6.054}, "sites": [["Zn", "1a", 0, 0, 0], ["Al", "2f", 0.5, 0, 0.5], ["Te", "4n", 0.2668, 0.2668, 0.235]], "relaxed_in": "r²SCAN+rVV10", "starting_structure": "a calculated one from the Alexandria database"}, "ground_state": {"method": "r²SCAN+rVV10", "program": "dft", "energy_above_hull_meV_per_atom": 6, "magnetic_order": "none"}, "notes_on_the_results": {"notes": ["The remaining notes are on the crystal's structure and ground state.", "The crystal lies 6 meV per atom above another structure of this formula, a measured one (COD 1537369) in space group I-4."]}, "run_times": {"this_property": ["HSE06 single point (7 atoms, 3×3×3 k-mesh): 8 s on 16 vCPUs (AMD EPYC).", "HSE06 DFPT permittivity and Born charges with their ground state (7 atoms, 3×3×3 k-mesh, 6×6×6 k-mesh for the field's response in a reduced basis, 8×8×8 k-mesh for the sum of the electric susceptibility, 2×2×2 k-mesh for the exact exchange in that response): 6.2 min on 32 vCPUs (AMD EPYC).", "Together these used 3.3 vCPU-hours."]}}